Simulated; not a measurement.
{"series": "Co(CH3N(CH2)CH2CH2N(CH3)CH3)* → Co* + CH3N(CH2)CH2CH2N(CH3)CH3*, on the clean faces of conductors", "what_changes": "the face", "about": "These values are gathered from the members' own records, and the series may have further members that aren't given here. A pair of members is compared in the methods that have both. The methods disagree on it if two put it in opposite orders, each by more than any stated margin, and it's otherwise too close to tell if one is within that margin. Signs are counted likewise. A percentage is null where the mean size is within the margin. Agreement between methods doesn't show that they're right.", "quantities": [{"quantity": "the reaction's energy, in eV", "methods_and_checks": ["Plane-wave PAW DFT. rev-vdW-DF2 made the structures and vibrations, from starts that learned potentials proposed, and r²SCAN+rVV10, optB88-vdW and RPBE are single points on those structures. optB88-vdW is close kin to rev-vdW-DF2, so their agreement shows little, and RPBE has no dispersion, so it binds large fragments too weakly. A star marks what is adsorbed. Each fragment is alone in its cell on a clean face, where a film that grows is crowded and rough. Energies are electronic, with no zero-point energy unless they say so. Against 9 binding energies of H, O and small molecules on Ru, Rh and Ir, derived from measurements, the mean absolute error was 0.33 eV (29% of the mean size) in rev-vdW-DF2, 0.49 (43%) in r²SCAN+rVV10, 0.33 (29%) in optB88-vdW and 0.29 (25%) in RPBE. In rev-vdW-DF2, all of them were too strong. RPBE's error is mostly that of NH₃ and two alkanes, which it binds too weakly or not at all. In rev-vdW-DF2, 7 differences between them of over 0.2 eV (0.61 on average) were 25% off, and 100% had the right sign. So rev-vdW-DF2 missed our pass mark (0.2 eV and 25%, with differences under 50% off and 85% right in sign). Trends between faces are barely tested. No measured case had a halogen, a precursor or a large ligand, or was on Mo or a compound. In all 26 whole reactions that were checked against tabulated enthalpies (of metal halides, carbonyls and RuO₄), all four methods put the way from the gaseous precursor to the film too far uphill, by a mean 1.6 to 1.9 eV a molecule (47% to 57% of the mean size). Their spread doesn't show this error, and how it's shared among the steps is unknown."], "members": [{"member": "CoAl(110)", "note": "Co(CH3N(CH2)CH2CH2N(CH3)CH3)* has a moment, but r²SCAN+rVV10 would make the whole slab a magnet. So that method ran without spin, and its energy includes rev-vdW-DF2's change with spin, of -0.53 eV. Co* has a moment, but r²SCAN+rVV10 would make the whole slab a magnet. So that method ran without spin, and its energy includes rev-vdW-DF2's change with spin, of -0.68 eV. Co* has a moment in RPBE that differs from rev-vdW-DF2's by over 2 μB, so that energy may include the slab's own magnetism. Co* had the program's warning on its electronic state: unconfirmed state.", "rev-vdW-DF2": 0.44, "optB88-vdW": 0.48, "RPBE": 0.57}, {"member": "CoSi(100)", "note": "Co* has a moment, but r²SCAN+rVV10 would make the whole slab a magnet. So that method ran without spin, and its energy includes rev-vdW-DF2's change with spin, of -0.08 eV.", "rev-vdW-DF2": 0.77, "r²SCAN+rVV10": 0.96, "optB88-vdW": 0.75, "RPBE": 0.78}, {"member": "CoSi₂(110)", "rev-vdW-DF2": -0.55, "r²SCAN+rVV10": -0.44, "optB88-vdW": -0.63, "RPBE": -0.62}, {"member": "CoSi₂(111)", "rev-vdW-DF2": 0.3, "r²SCAN+rVV10": 0.03, "optB88-vdW": 0.35, "RPBE": 0.44}]}, {"quantity": "the barrier, as the rise from the reactants to the highest of them, the top and the products, in eV", "methods_and_checks": ["Plane-wave PAW DFT. rev-vdW-DF2 made the structures and vibrations, from starts that learned potentials proposed, and r²SCAN+rVV10, optB88-vdW and RPBE are single points on those structures. optB88-vdW is close kin to rev-vdW-DF2, so their agreement shows little, and RPBE has no dispersion, so it binds large fragments too weakly. A star marks what is adsorbed. Each fragment is alone in its cell on a clean face, where a film that grows is crowded and rough. Energies are electronic, with no zero-point energy unless they say so. Against 15 barriers of small molecules on Ru, Rh, Ir and NiAl, derived from measurements (three are those of functionals that match molecular beams, one of them RPBE), the mean absolute error was 0.41 eV (46% of the mean size) in rev-vdW-DF2, 0.50 (55%) in r²SCAN+rVV10, 0.35 (39%) in optB88-vdW and 0.16 (18%) in RPBE. On average rev-vdW-DF2 put the 7 from the gas 0.56 eV (77%) too low, the 5 splittings on the surface 0.29 eV (31%) too low and the 3 recombinations 0.28 eV (22%) too high. In rev-vdW-DF2, 29 differences between them of over 0.2 eV (0.87 on average) were 58% off, and 86% had the right sign. So rev-vdW-DF2 missed our pass mark (0.2 eV and 25%, with differences under 50% off and 85% right in sign). RPBE met it. Trends between faces are barely tested. No measured case had a halogen, a precursor or a large ligand, or was on Mo or a silicide. In all 26 whole reactions that were checked against tabulated enthalpies (of metal halides, carbonyls and RuO₄), all four methods put the way from the gaseous precursor to the film too far uphill, by a mean 1.6 to 1.9 eV a molecule (47% to 57% of the mean size). Their spread doesn't show this error, and how it's shared among the steps is unknown."], "members": [{"member": "CoAl(110)", "note": "The saddle's mode hardly changes the reacting Co–N distance, so it's mainly another motion, such as a turn, a slide or an approach to the slab. Co(CH3N(CH2)CH2CH2N(CH3)CH3)* has a moment, but r²SCAN+rVV10 would make the whole slab a magnet. So that method ran without spin, and its energy includes rev-vdW-DF2's change with spin, of -0.53 eV. Co* has a moment, but r²SCAN+rVV10 would make the whole slab a magnet. So that method ran without spin, and its energy includes rev-vdW-DF2's change with spin, of -0.68 eV. Co* has a moment in RPBE that differs from rev-vdW-DF2's by over 2 μB, so that energy may include the slab's own magnetism. Co* had the program's warning on its electronic state: unconfirmed state. The top has a moment, but r²SCAN+rVV10 would make the whole slab a magnet. So that method ran without spin, and its energy includes rev-vdW-DF2's change with spin, of -0.59 eV. The top had the program's warning on its electronic state: unconfirmed state.", "rev-vdW-DF2": 1.47, "r²SCAN+rVV10": 1.78, "optB88-vdW": 1.42, "RPBE": 1.3}, {"member": "CoSi(100)", "note": "Co* has a moment, but r²SCAN+rVV10 would make the whole slab a magnet. So that method ran without spin, and its energy includes rev-vdW-DF2's change with spin, of -0.08 eV. The top has a moment, but r²SCAN+rVV10 would make the whole slab a magnet. So that method ran without spin, and its energy includes rev-vdW-DF2's change with spin, of -0.17 eV. ", "rev-vdW-DF2": 2.07, "r²SCAN+rVV10": 2.39, "optB88-vdW": 2.07, "RPBE": 2.08}, {"member": "CoSi₂(110)", "rev-vdW-DF2": 0.5, "r²SCAN+rVV10": 0.65, "optB88-vdW": 0.52, "RPBE": 0.35}, {"member": "CoSi₂(111)", "rev-vdW-DF2": 0.98, "r²SCAN+rVV10": 0.88, "optB88-vdW": 0.92, "RPBE": 0.85}], "agreement": {"margin": 0.05, "all methods but RPBE": {"on_each_member's_sign": {"agree": 4, "disagree": 0}, "on_each_pair's_order": {"agree": 6, "disagree": 0}}, "all methods": {"on_each_member's_sign": {"agree": 4, "disagree": 0}, "on_each_pair's_order": {"agree": 6, "disagree": 0}}, "r²SCAN+rVV10 against rev-vdW-DF2": {"on_each_member's_sign": {"agree": 4, "disagree": 0}, "on_each_pair's_order": {"agree": 6, "disagree": 0}, "mean_difference": 0.17, "mean_absolute_difference_as_percent_of_the_mean_size": 17.5, "mean_absolute_difference_in_changes_between_members_as_percent_of_their_mean_size": 27.3}, "optB88-vdW against rev-vdW-DF2": {"on_each_member's_sign": {"agree": 4, "disagree": 0}, "on_each_pair's_order": {"agree": 6, "disagree": 0}, "mean_difference": -0.0225, "mean_absolute_difference_as_percent_of_the_mean_size": 2.6, "mean_absolute_difference_in_changes_between_members_as_percent_of_their_mean_size": 5.6}, "RPBE against rev-vdW-DF2": {"on_each_member's_sign": {"agree": 4, "disagree": 0}, "on_each_pair's_order": {"agree": 6, "disagree": 0}, "mean_difference": -0.11, "mean_absolute_difference_as_percent_of_the_mean_size": 9.2, "mean_absolute_difference_in_changes_between_members_as_percent_of_their_mean_size": 10.8}}}]}